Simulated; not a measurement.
{"formula": "Ba4OI6", "space_group": "P6_3mc", "property": "electronic permittivity and Born charges", "method": {"name": "HSE06 perturbation theory, with the ions held, on the structure from r²SCAN+rVV10", "program": "dft", "known_error": "In our tests of HSE06 on 19 crystals without moments, the electronic permittivity was typically 2% from the measured one, and at worst 35% too low."}, "notes": ["The indices and the reflectance, at normal incidence, hold well below the gap and above the vibrations, and the polarisability is by Clausius and Mossotti's relation. A single permittivity is a mean over directions, and the single index and the reflectance follow from the mean electronic permittivity. The principal indices are listed lowest first, and the birefringence is their spread.", "Tensors have x along a and y in the plane of a and b, and a Born tensor is that of the atom at its site's listed position, with a row for each direction of the field. An element's sites are numbered in the structure's order.", "The structure's stability wasn't tested in HSE06.", "The values leave out spin–orbit coupling.", "The remaining notes are on the crystal's structure and ground state.", "The gap of a halide in r²SCAN+rVV10 is typically 25 to 35% too narrow, by our tests.", "With spin–orbit coupling a gap in r²SCAN+rVV10 is usually too narrow, so it needn't be nearer the real one than the gap without."], "caution": "The crystal's structure or ground state is in some doubt; see the notes after the results.", "structure": {"cell": {"a": 10.879, "c": 8.428}, "sites": [["Ba", "2b", "1/3", "2/3", 0], ["Ba", "6c", 0.2041, 0.7959, 0.393], ["O", "2b", "1/3", "2/3", 0.2989], ["I", "6c", 0.1363, 0.8637, 0.0083], ["I", "6c", 0.4679, 0.5321, 0.6966]], "relaxed_in": "r²SCAN+rVV10", "starting_structure": "a measured one from the Crystallography Open Database"}, "values": {"electronic_permittivity": 3.79, "refractive_index": 1.95, "principal_refractive_indices": [1.945, 1.945, 1.951], "birefringence": 0.006, "reflectance_below_the_gap": 0.103, "electronic_polarisability_Å3_per_formula_unit": 49.7, "electronic_permittivity_tensor": [[3.78, 0, 0], [0, 3.78, 0], [0, 0, 3.81]], "born_charges_e": [{"site": "Ba1", "mean": 2.71, "tensor": [[2.47, 0, 0], [0, 2.47, 0], [0, 0, 3.18]]}, {"site": "Ba2", "mean": 2.66, "tensor": [[2.69, 0, -0.19], [0, 2.69, 0.11], [-0.18, 0.1, 2.59]]}, {"site": "O", "mean": -2.78, "tensor": [[-2.77, 0, 0], [0, -2.77, 0], [0, 0, -2.81]]}, {"site": "I1", "mean": -1.3, "tensor": [[-1.2, -0.24, -0.16], [-0.24, -1.48, 0.09], [-0.15, 0.08, -1.2]]}, {"site": "I2", "mean": -1.33, "tensor": [[-1.33, 0.14, -0.1], [0.14, -1.16, 0.06], [-0.13, 0.08, -1.51]]}]}, "ground_state": {"method": "r²SCAN+rVV10", "program": "dft", "energy_above_hull_meV_per_atom": 0, "magnetic_order": "none"}, "notes_on_the_results": {"notes": ["The remaining notes are on the crystal's structure and ground state.", "The ground state's band edges weren't searched for again with spin–orbit coupling, so its gap with that may be too wide."]}, "run_times": {"this_property": ["HSE06 single point (22 atoms, 2×2×2 k-mesh): 36 s on 16 vCPUs (AMD EPYC).", "HSE06 DFPT permittivity and Born charges with their ground state (22 atoms, 2×2×2 k-mesh, further k-points of its own for the field's response): 2.7 min on 32 vCPUs (AMD EPYC).", "Together these used 95 vCPU-minutes."]}}